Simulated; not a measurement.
{"formula": "CrPd9Zn2", "space_group": "P4/mmm", "property": "magnetocrystalline anisotropy and orbital moments", "method": {"name": "r²SCAN with spin–orbit coupling, in the projected form, by second variation, summed by tetrahedra", "program": "dft", "known_error": "On 20 ferromagnetic metals in our tests, given their measured structures and orders, it had the measured easy direction for 16 and the anisotropy constant within a factor of two for 10, but another order can reverse its sign. r²SCAN has no unique form for spins that can tilt. On 60 random magnets with small cells, in the DFT code but with smearing, older PAW data and coarser k-meshes, the spin–orbit part in its multicollinear form, which we trust less, differed from the projected form's by a median of 21%, and had the other sign for 6. In the projected form, second variation came within 10% of self-consistent runs for 56 of the 58 of those that had both."}, "notes": ["In the calculated order, spins are opposed in all of the Cr–Cr pairs at 3.87 Å and in none at 5.48 Å. The real crystal's pattern can be another.", "The anisotropy is for 0 K, and includes the dipolar energy. We haven't tested the orbital moments against measurements.", "The remaining notes are on the crystal's structure and ground state.", "r²SCAN puts the magnetic metals Cr, Fe and Co too low in energy beside many of their compounds, so one that has been made can seem unstable, most of all where that element is among its competing phases.", "r²SCAN can give a metal moments that are too large, or that the real one lacks, and can choose the wrong order."], "values": {"anisotropy_constant_MJ_per_m3": -0.25, "anisotropy_energy_meV_per_magnetic_atom": -0.27, "easy_plane_at_right_angles_to": "c", "direction_is_clear_of_the_k_point_error": true, "orbital_moments_μB": {"spins along c": {"Cr": 0.009}, "spins along a": {"Cr": 0.016}}}, "structure": {"cell": {"a": 3.874, "c": 11.666}, "sites": [["Cr", "1a", 0, 0, 0], ["Pd", "1c", 0.5, 0.5, 0], ["Pd", "2e", 0, 0.5, 0.5], ["Pd", "2h", 0.5, 0.5, 0.3328], ["Pd", "4i", 0, 0.5, 0.1674], ["Zn", "2g", 0, 0, 0.3361]], "relaxed_in": "r²SCAN", "starting_structure": "a calculated one from the Alexandria database"}, "ground_state": {"method": "r²SCAN", "program": "dft", "energy_above_hull_meV_per_atom": 25, "magnetic_order": "antiferromagnetic"}, "notes_on_the_results": {"notes": ["Spin–orbit coupling is added to the collinear state by second variation. In r²SCAN the spin moments within atomic spheres are Cr ±3.35 μB.", "The spins lie in the plane at right angles to c. Along c they cost 0.270 meV per magnetic atom more, so K = −0.248 MJ/m³, to within about 0.019 from the k-points and how they are summed.", "In meV per magnetic atom, the energy along a less that along c is made of −0.251 from spin–orbit coupling in second variation with smearing, −0.042 from removing the smearing and +0.022 from the dipolar fields between the atoms (without a sample's shape). Half the change in each element's spin–orbit energy is Cr +0.068, Pd −0.318, Zn +0.002. That splits what two elements cause together equally between them, and would add up to the first part if second order were exact.", "Orbital moments are means over a site's atoms, projected on orthogonalised (Löwdin) atomic orbitals, in second variation, and positive where parallel to the atom's spin.", "The dipolar part is summed over the spin density of the run without spin–orbit coupling. It leaves out each atom's field on itself, taking an atom to be all the points that lie nearest to it. With touching spheres as the atoms, it would be +0.021 meV per magnetic atom, in place of +0.022.", "In its projected form, r²SCAN sees the spin density only along the direction that is being tested, so a tilt of the spins away from that direction has no exchange field.", "The finest k-mesh has 1,176 points. The directions' energies are summed on it by tetrahedra, which have no smearing but converge more slowly with the k-mesh. The density, the spin and orbital moments and the elements' shares have a Gaussian smearing of 0.1 eV. The PAW data and the cutoff, of 528 eV, are the defaults of the DFT code."]}, "run_times": {"this_property": ["r²SCAN single point (24 atoms, 147 k-points, spin-polarised): 38 s on 8 vCPUs (Intel Xeon).", "NumPy and SciPy, dipolar sum over the spin density: 17 s on 8 vCPUs (Intel Xeon).", "r²SCAN single point with force-theorem magnetic anisotropy, continued from the converged state (24 atoms, 147 k-points, 1,176-point k-mesh for the non-self-consistent bands, spin-polarised): 8.0 min on 8 vCPUs (Intel Xeon).", "Together these used 71 vCPU-minutes."]}}